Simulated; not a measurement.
{"property": "adsorption energy", "adsorbate": "CoCp(CO)2", "adsorbate_name": "dicarbonyl(cyclopentadienyl)cobalt", "adsorbate_formula": "C7H5CoO2", "surface": "bare Ta(110)", "series": ["Adsorption of CoCp(CO)2 on the close-packed faces of bare metals, changing the metal"], "definition": "The energy of the slab with one adsorbate, less those of the relaxed clean slab and the free adsorbate, so that a negative one means binding. It has no zero-point, thermal or spin–orbit term.", "method": "Plane-wave PAW DFT, with a dipole correction and Gaussian smearing of 0.2 eV, extrapolated to none. r²SCAN+rVV10 relaxed the slabs at a cutoff of 570 eV with a shifted 3×3 mesh. rev-vdW-DF2 and vdW-DF2 each relaxed the lowest structure and its references again, with no search of its own (so a looser form may be lower in it) and with the slab scaled to its own lattice, at 510 eV (570 for vdW-DF2). The free adsorbate is in a box, at Γ with 0.01 eV of smearing, relaxed from a conformer that the learned potential OrbMol chose. The DFT code's cutoffs are the middle of a smooth edge, and its single points have its search for lower electronic states. The slab's runs have no spin, and that with the adsorbate was tested for a magnetic state.", "slab": "The slab was cut from the bulk crystal, with 4 atomic layers. The lowest 2 are held at the bulk's places. Its cell has 64 Ta, and one adsorbate on one side, which is 0.81 per nm².", "search": "The learned potential PET-MAD with D3 and another learned potential proposed poses from 240 starts and 48 further moves. DFT took a few steps in 14 trials, and went on to relax 3. The search was for the whole molecule, and didn't look for its reactions, whose products may lie much lower. A further search with PET-MAD, from 80 more starts, let the molecule's ligands slip on its metal, and DFT's trials include its best whole poses. Starts were put in contact, so a barrier may lie between the gas and a structure here.", "known_errors": "Against 16 measured energies of NH₃ and small organic molecules on Cu, Ag, Au and Pt, r²SCAN+rVV10 failed our check. It missed them by 0.22 eV on average (31% of their mean), always binding too strongly, and changes between like cases by 0.22 eV (42%). The other methods' errors in the energies were 11% in rev-vdW-DF2, 34% in vdW-DF2 and 55% in RPBE (4 cases). None of those adsorbates had Co. Against the RPA on its own structures, on Cu, Ru, Mo and TiN, r²SCAN+rVV10 bound molecules more strongly by 0.42 eV on average (44%, in 38 cases), and atoms and radicals by 0.45 eV (12%, in 17). rev-vdW-DF2 did so by 21% and 13%. In 70 random cases, two searches that were at least as thorough as this one differed by over 0.05 eV in five (by up to 1.2 eV, or about 50%), and in a sixth only one of them found a minimum with the molecule whole. So a lower structure is missed in a few per cent or more. In 25 cases, 1.3 to 2 times the area moved the energy by 0.02 eV on average (1%), and 0.19 at most. On ten metallic faces two more held layers moved CO's and O's energies by 0.06 eV on average (2%), and by 0.13 at most.", "adsorption_energy_eV": {"r²SCAN+rVV10": -6.8, "rev-vdW-DF2": -5.82, "vdW-DF2": -3.87}, "agreement": "The 3 functionals agree on the sign. They span 2.93 eV, or 43% of r²SCAN+rVV10's value.", "log10_of_the_desorption_rate_per_s": {"about": "Only an estimate, which takes the binding energy for the barrier. Its prefactor of 1e16 per second is assumed, and could be off by two or three powers of ten. Each 0.1 eV of error in the energy is about another, and r²SCAN+rVV10 mostly binds too strongly, so the true rate is probably higher, and may lie outside the range. A reaction may come first.", "150 °C": {"r²SCAN+rVV10": -65, "range_over_the_functionals": [-65, -30]}, "300 °C": {"r²SCAN+rVV10": -44, "range_over_the_functionals": [-44, -18]}}, "in_r²SCAN+rVV10": {"geometry": {"about": "A bond here is a distance within 0.4 Å of the sum of two covalent radii, or 0.3 Å with H.", "binding": "2 of its C are each bonded to 3 Ta of the surface; 2 of its O are each bonded to 3 Ta of the surface.", "bonds_to_the_surface": {"adsorbate C (which had bonds to 1 Co and 1 O) to surface Ta": {"ang": [2.12, 2.12, 2.15, 2.15, 2.26, 2.26], "bond_index_ICOBI": [0.68, 0.68, 0.5, 0.5, 0.42, 0.42]}, "adsorbate O (which had bonds to 1 C) to surface Ta": {"ang": [2.19, 2.19, 2.25, 2.25, 2.27, 2.27], "bond_index_ICOBI": [0.36, 0.36, 0.28, 0.28, 0.25, 0.25]}}, "height_of_its_lowest_C_over_the_outermost_Ta_ang": 1.3, "its_most_changed_bonds_free_and_adsorbed_ang": {"Co–C": [[1.714, 1.984], [1.716, 1.985], [2.052, 2.082], [2.087, 2.112]], "C–O": [[1.15, 1.406], [1.15, 1.406]], "C–C": [[1.441, 1.421], [1.415, 1.434], [1.405, 1.421], [1.423, 1.411]]}, "largest_move_in_the_slab_but_for_H_ang": {"Ta": 0.11}, "shortest_distance_to_its_periodic_images_ang": 6.57}, "parts_of_the_energy_eV": {"straining_the_slab": 0.27, "straining_the_adsorbate": 6.91, "joining_the_two_in_those_shapes": -13.98}, "rVV10's_term_within_the_whole_eV": -0.87, "bader_charges_e": {"net_on_the_adsorbate's_atoms": -3.22, "at_its_closest_bonds_before_and_after": {"adsorbate C (which had bonds to 1 Co and 1 O)": [0.97, -0.52], "adsorbate O (which had bonds to 1 C)": [-1.19, -1.2], "surface Ta": [-0.13, 0.45]}}, "dipole_of_the_free_adsorbate_debye": 3.1, "work_function_clean_and_covered_eV": [4.98, 4.15], "d_band_centre_of_the_clean_site_from_the_fermi_level_eV": {"Ta": 1.24}, "other_relaxed_structures": [{"binding": "Its Co is bonded to 2 Ta of the surface; 2 of its C are each bonded to 3 Ta of the surface; 2 of its O are each bonded to 3 Ta of the surface.", "closest_bonds": ["adsorbate Co (which had bonds to 7 C) to surface Ta, 2.52 Å", "adsorbate C (which had bonds to 1 Co and 1 O) to surface Ta, 2.06 Å"], "energy_from_the_same_zero_eV": -6.59}], "structure": {"about": "In Å, from the slab's nearest atom, with z along the outward normal.", "cell_ang": [[11.41, 0.0, 0.0], [-3.803, 10.757, 0.0], [0.0, 0.0, 28.0]], "adsorbate": ["Co 0.43 1.79 2.05", "C -0.21 1.40 3.99", "C 0.55 0.29 3.49", "C 1.86 0.76 3.20", "C 1.90 2.15 3.47", "C 0.61 2.54 3.98", "H -1.25 1.36 4.29", "H 0.19 -0.72 3.35", "H 2.70 0.15 2.87", "H 2.74 2.81 3.32", "H 0.33 3.54 4.27", "C -1.28 1.13 1.27", "O -2.48 1.86 1.34", "C 0.48 3.61 1.27", "O -0.61 4.50 1.34"], "nearest_atoms_of_the_slab": ["Ta 0.00 0.00 0.00", "Ta 1.97 2.78 0.00", "Ta -0.96 2.77 -0.09", "Ta -2.00 5.51 -0.02", "Ta -3.89 2.83 -0.02", "Ta -2.84 0.08 0.01", "Ta 0.94 5.43 0.00", "Ta 2.87 0.06 0.00", "Ta -0.01 4.15 -2.34", "Ta -1.95 1.41 -2.34"]}}, "as_the_other_functionals_relaxed_it": {"rev-vdW-DF2": {"lattice_longer_by_percent": 0.2, "binding": "2 of its C are each bonded to 3 Ta of the surface; its Co is bonded to 1 Ta of the surface; 2 of its O are each bonded to 3 Ta of the surface.", "bond_from_its_C_to_Ta_ang": 2.13}, "vdW-DF2": {"lattice_longer_by_percent": 2.7, "bond_from_its_C_to_Ta_ang": 2.17}}, "orbital_levels_from_the_vacuum_eV": {"about": "An empty level within 1.2 eV of the vacuum is left out.", "r²SCAN+rVV10": {"free_adsorbate": {"highest_filled": -5.24, "lowest_empty": -2.22}}}, "runs_below": "They are those on the slab with its adsorbate, and any that ran out of memory. The references' had like inputs, and are left out with their warnings. The first steps were stopped after six on purpose, which the DFT code can call a failure.", "run_times": ["relaxations with a learned potential, and not DFT (79 atoms): 47 s on one shared H100.", "search for poses with the learned potential PET-MAD-S 1.6.0 and D3, 2 runs (79 atoms): 627 to 698 s each on 16 vCPUs (AMD EPYC, Intel Xeon).", "run in the DFT code that needed more memory, 14 runs: 179 to 841 s each on 8 vCPUs (AMD EPYC, Intel Xeon).", "r²SCAN+rVV10 first steps from several poses in the DFT code, 4 runs (79 atoms): 1,182 to 2,112 s each on 16 vCPUs (AMD EPYC, Intel Xeon).", "r²SCAN+rVV10 relaxation, 4 runs (79 atoms): 881 to 3,407 s each on 16 vCPUs (AMD EPYC, Intel Xeon).", "run in the DFT code that needed more memory: 2,581 s on 16 vCPUs (Intel Xeon).", "r²SCAN+rVV10 single point (79 atoms): 1,475 s on 32 vCPUs (AMD EPYC).", "r²SCAN+rVV10 single point (79 atoms): 1,302 s on 16 vCPUs (Intel Xeon).", "rev-vdW-DF2 relaxation (79 atoms): 1,398 s on 16 vCPUs (Intel Xeon).", "rev-vdW-DF2 single point (79 atoms): 107 s on 16 vCPUs (AMD EPYC).", "vdW-DF2 relaxation (79 atoms): 2,232 s on 16 vCPUs (Intel Xeon).", "vdW-DF2 single point (79 atoms): 207 s on 16 vCPUs (AMD EPYC)."]}